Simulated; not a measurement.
{"material": "amorphous SiO₂/largely crystalline HfO₂ with an oxide layer of 50% Lu and 50% Pm", "family": "dipole layers between amorphous silica and largely crystalline hafnia", "design": {"dopant": "Lu", "codopant": "Pm", "share": 50}, "added_cations_1e14_per_cm2": {"Lu": 3.63, "Pm": 3.63}, "method": "Learned potentials made this structure. NEP89 quenched the two films, and PET-MAD relaxed them, and then, with every mass set to 25 u, melted the middle of the stack at 5000 K, held it at 3200 K for 4.5 ps, cooled it to 1400 K in 9 ps and then to 100 K, and relaxed it. r²SCAN in our DFT code at 500 eV (PAW, Γ point, dipole correction) then relaxed it for up to 12 steps, towards 0.12 eV/Å. Atoms tagged 0 stayed where the potentials put them, and those tagged 2 moved as one body. The undoped stacks' and crystalline oxides' values were calculated beforehand in our DFT code, with the same PAW files. A threshold shift is the vacuum step of a blank, which is the same stack with a layer of HfO₂, less this stack's. The learned potential is poor for open 4f shells, so it melted La in place of Pm, and only the DFT relaxation tells the two apart. There Pm is trivalent, with its 4f electrons held in the core, so their levels are left out of the gap.", "check_against_measurements": "This method missed its check: for six elements, differences between mean shifts were 0.32 V off, where 0.25 was allowed and predicting no change gives 0.44. That supports a large change's direction, and not its size. The other quantities are unchecked. No measured shift was compared for Lu. No measured shift was compared for Pm.", "limits": "There is no silicon channel, gate metal or fixed charge, and the layer was put at the interface by hand. The potentials have no explicit long-range electrostatics. PET-MAD's energies favour large dipoles more than r²SCAN's do, so it probably exaggerates differences between layers. The slab's free faces can set its gap. The melt's height is fixed by an assumed volume for each oxide, which the added thickness mostly repeats.", "note": "This is one small glass. Its step scatters from glass to glass by 0.6 to 1.2 V, depending on the layer, so only the mean of many is a prediction. A state's shares are as our DFT code divides it among the atoms, and another division would give other shares.", "caution": "Some of these results are doubtful; see the notes after them.", "zero_of_the_shifts": "The blank only adds HfO₂ to HfO₂, which should shift nothing, yet its vacuum step lies 0.26 ± 0.05 V from that of the stack with no layer, for an unknown cause. So the zero of these shifts is unsure by about that much, and those from the blank were mostly more negative than the measured ones.", "threshold_shift_of_all_cells_V": {"mean": -0.48, "standard_error": 0.073, "cells": 127, "mean_from_the_stack_with_no_layer": -0.215}, "r2SCAN": {"vacuum_step_hafnia_less_silica_eV": -0.956, "slab_gap_eV": 4.161, "highest_filled_state_shares": {"O": 0.92, "Si": 0.0, "Hf": 0.02, "Pm": 0.03, "Lu": 0.03}, "lowest_empty_state_shares": {"O": 0.55, "Si": 0.02, "Hf": 0.11, "Pm": 0.19, "Lu": 0.12}, "threshold_shift_V": -0.506, "largest_force_left_eV_per_angstrom": 0.114, "dopants": {"Lu": {"effective_coordination_number": 5.2, "oxygen_bond_angstrom": 2.206, "share_of_its_oxygens_on_Si": 0.55, "share_of_its_oxygens_on_Hf": 0.5}, "Pm": {"effective_coordination_number": 5.55, "oxygen_bond_angstrom": 2.37, "share_of_its_oxygens_on_Si": 0.43, "share_of_its_oxygens_on_Hf": 0.61}}, "Si_O_Si_bridges": 42, "oxygens_on_one_Si": 12, "O_O_bonds": 0}, "structure_from_the_learned_potentials": {"cell_angstrom": [10.5, 10.5, 29.0], "elements": "O Si O O O O O O O O O O O Si Si Si O O Si Si O O O O Si Si O Si Si O Si O Si O O O O Si O Si Si O O O Si O O O O O Si O O O O O O O Si O Si O Si O O Si Si Si Si O O O Hf O O Hf Hf O O O O O O O O O O O O Hf O O O Hf O Hf O O O O O O Hf O Hf O O Hf Hf Hf O O Hf O O O Hf Hf O O O O Hf O Hf Hf O Hf O Hf O Hf O O Hf Hf O O O Hf O O O Hf O O O O Pm Lu Pm Lu O O O Pm O Pm O O O Lu Lu O", "tags": "01100111000100001100110111110001100100111000001010010110000111100011001111121122222111212221111211212221112211212222112211212122112221122211121211111111111111111111", "positions_angstrom": [[9.02, 7.674, 6.077], [9.925, 8.353, 11.34], [3.18, 7.517, 10.743], [6.569, 7.898, 8.686], [5.704, 0.952, 7.728], [2.822, 8.862, 12.937], [5.513, 8.466, 15.109], [2.554, 1.72, 9.786], [7.184, 9.766, 6.139], [5.627, 4.313, 5.51], [6.888, 3.154, 7.395], [1.044, 2.985, 11.433], [9.786, 10.264, 6.036], [10.114, 6.482, 6.415], [3.222, 9.884, 6.357], [6.782, 3.162, 5.767], [9.421, 5.642, 14.589], [3.178, 8.287, 16.191], [4.653, 4.762, 6.776], [9.652, 3.538, 6.051], [5.783, 6.017, 10.454], [0.574, 7.564, 10.5], [3.261, 10.345, 7.909], [5.715, 2.742, 9.783], [5.509, 5.373, 16.647], [1.94, 6.881, 9.935], [2.141, 9.801, 10.221], [0.038, 6.269, 13.549], [9.175, 4.836, 8.673], [6.327, 1.685, 5.276], [5.993, 0.391, 6.204], [6.985, 10.107, 10.085], [3.15, 9.044, 11.337], [0.166, 2.249, 5.91], [3.303, 5.57, 6.352], [0.226, 5.173, 12.393], [5.41, 5.811, 7.742], [2.508, 6.942, 6.769], [4.573, 9.797, 11.142], [5.404, 2.678, 11.373], [7.72, 8.847, 9.384], [2.224, 7.022, 8.361], [3.272, 8.268, 6.276], [9.987, 6.098, 8.007], [8.67, 9.215, 6.567], [1.891, 0.118, 5.735], [8.544, 8.019, 10.524], [4.352, 3.371, 7.613], [10.014, 9.916, 11.616], [10.084, 5.055, 5.604], [0.534, 0.724, 6.439], [9.799, 4.377, 10.081], [1.067, 7.062, 6.057], [6.046, 1.307, 11.919], [6.082, 3.924, 12.178], [8.748, 9.251, 8.189], [8.274, 3.358, 5.195], [9.363, 3.619, 7.634], [5.638, 2.512, 8.201], [3.82, 2.834, 11.695], [6.107, 10.227, 11.467], [5.69, 4.106, 17.788], [0.609, 4.498, 11.002], [4.597, 10.316, 5.636], [0.81, 0.624, 8.068], [6.348, 6.304, 8.942], [2.436, 2.072, 11.379], [5.992, 5.613, 12.025], [2.168, 0.381, 8.958], [7.698, 5.417, 8.937], [9.898, 7.626, 12.863], [1.809, 5.281, 10.267], [0.207, 7.783, 18.682], [9.246, 6.465, 17.959], [7.191, 9.04, 20.103], [1.98, 0.89, 23.372], [2.019, 10.48, 19.669], [7.126, 3.728, 20.027], [3.729, 7.289, 23.804], [3.729, 10.096, 23.745], [7.228, 10.098, 23.752], [7.231, 2.039, 23.803], [3.73, 4.846, 23.75], [0.042, 2.755, 16.301], [7.269, 1.088, 19.801], [5.791, 1.212, 17.801], [8.97, 4.893, 21.796], [9.062, 3.838, 18.224], [8.978, 7.614, 21.988], [8.979, 0.892, 23.375], [5.478, 10.141, 21.791], [5.451, 9.148, 17.973], [4.061, 0.767, 15.709], [5.514, 10.455, 19.633], [0.19, 9.031, 20.237], [1.98, 6.141, 23.377], [7.228, 6.239, 19.813], [8.987, 1.261, 17.894], [8.968, 10.142, 21.79], [5.461, 6.562, 17.809], [7.227, 4.849, 23.758], [5.478, 4.893, 21.795], [5.481, 0.891, 23.376], [3.793, 1.029, 19.615], [5.436, 5.148, 19.688], [3.762, 9.01, 20.012], [3.729, 2.037, 23.802], [0.23, 3.477, 22.276], [0.219, 2.441, 18.422], [2.013, 5.12, 19.682], [1.977, 4.888, 21.794], [1.743, 3.901, 18.07], [3.731, 8.726, 22.274], [1.98, 2.362, 21.985], [5.48, 7.614, 21.991], [1.977, 10.137, 21.789], [3.528, 7.852, 18.173], [9.002, 5.165, 19.708], [0.227, 10.096, 23.742], [0.23, 7.289, 23.802], [3.776, 3.842, 20.055], [0.182, 1.017, 19.914], [0.23, 8.726, 22.272], [1.78, 1.184, 17.956], [7.23, 3.482, 22.279], [8.952, 10.416, 19.674], [7.231, 7.29, 23.805], [3.73, 3.478, 22.276], [0.257, 3.731, 20.149], [7.336, 2.57, 18.231], [0.231, 2.037, 23.801], [8.978, 6.143, 23.38], [5.482, 2.364, 21.99], [3.718, 6.331, 19.638], [9.02, 1.435, 15.636], [5.481, 6.142, 23.38], [8.98, 2.366, 21.988], [0.228, 4.847, 23.748], [4.078, 5.311, 15.914], [5.664, 10.159, 16.163], [1.828, 9.042, 18.278], [1.98, 7.611, 21.987], [0.242, 6.285, 20.06], [7.229, 8.731, 22.276], [7.583, 2.832, 16.097], [6.788, 9.363, 12.608], [4.892, 6.284, 12.969], [0.005, 0.313, 14.628], [0.38, 5.066, 16.436], [7.322, 7.763, 18.384], [3.69, 2.399, 17.642], [7.768, 4.192, 14.262], [1.382, 6.432, 14.443], [6.745, 5.566, 15.642], [8.932, 2.384, 13.79], [7.422, 7.868, 14.06], [1.759, 6.525, 17.989], [2.248, 10.137, 14.855], [7.56, 10.41, 15.628], [9.096, 9.027, 18.21], [2.031, 1.045, 12.556], [10.346, 1.134, 12.706], [3.633, 6.988, 14.512], [7.43, 5.89, 12.736]]}, "structure_after_r2SCAN": {"cell_angstrom": [10.5, 10.5, 29.0], "elements": "O Si O O O O O O O O O O O Si Si Si O O Si Si O O O O Si Si O Si Si O Si O Si O O O O Si O Si Si O O O Si O O O O O Si O O O O O O O Si O Si O Si O O Si Si Si Si O O O Hf O O Hf Hf O O O O O O O O O O O O Hf O O O Hf O Hf O O O O O O Hf O Hf O O Hf Hf Hf O O Hf O O O Hf Hf O O O O Hf O Hf Hf O Hf O Hf O Hf O O Hf Hf O O O Hf O O O Hf O O O O Pm Lu Pm Lu O O O Pm O Pm O O O Lu Lu O", "tags": "01100111000100001100110111110001100100111000001010010110000111100011001111121122222111212221111211212221112211212222112211212122112221122211121211111111111111111111", "positions_angstrom": [[9.02, 7.674, 6.077], [9.9, 8.448, 11.185], [3.149, 7.541, 10.767], [6.569, 7.898, 8.686], [5.704, 0.952, 7.728], [2.827, 8.984, 12.871], [5.586, 8.614, 14.894], [2.582, 1.738, 9.746], [7.184, 9.766, 6.139], [5.627, 4.313, 5.51], [6.888, 3.154, 7.395], [1.081, 3.05, 11.391], [9.786, 10.264, 6.036], [10.114, 6.482, 6.415], [3.222, 9.884, 6.357], [6.782, 3.162, 5.767], [9.355, 5.896, 14.405], [3.176, 8.621, 15.776], [4.653, 4.762, 6.776], [9.652, 3.538, 6.051], [5.658, 5.968, 10.361], [0.542, 7.59, 10.406], [3.261, 10.345, 7.909], [5.75, 2.792, 9.774], [5.474, 5.608, 16.2], [1.93, 6.908, 9.923], [2.131, 9.81, 10.194], [-0.005, 6.458, 13.38], [9.175, 4.836, 8.673], [6.327, 1.685, 5.276], [5.993, 0.391, 6.204], [6.962, 10.195, 9.978], [3.163, 9.1, 11.281], [0.166, 2.249, 5.91], [3.303, 5.57, 6.352], [0.176, 5.284, 12.302], [5.41, 5.811, 7.742], [2.508, 6.942, 6.769], [4.587, 9.825, 11.053], [5.403, 2.748, 11.353], [7.684, 8.89, 9.353], [2.224, 7.022, 8.361], [3.272, 8.268, 6.276], [9.987, 6.098, 8.007], [8.67, 9.215, 6.567], [1.891, 0.118, 5.735], [8.492, 8.047, 10.475], [4.352, 3.371, 7.613], [10.027, 10.023, 11.292], [10.084, 5.055, 5.604], [0.534, 0.724, 6.439], [9.798, 4.347, 10.063], [1.067, 7.062, 6.057], [5.989, 1.355, 11.89], [6.054, 4.004, 12.18], [8.748, 9.251, 8.189], [8.274, 3.358, 5.195], [9.363, 3.619, 7.634], [5.638, 2.512, 8.201], [3.821, 2.954, 11.64], [6.114, 10.291, 11.382], [5.652, 4.352, 17.327], [0.605, 4.546, 10.965], [4.597, 10.316, 5.636], [0.81, 0.624, 8.068], [6.348, 6.304, 8.942], [2.473, 2.147, 11.32], [6.056, 5.681, 11.897], [2.168, 0.381, 8.958], [7.698, 5.417, 8.937], [9.867, 7.819, 12.729], [1.818, 5.308, 10.242], [0.225, 8.102, 18.181], [9.291, 6.763, 17.433], [7.211, 9.387, 19.573], [1.99, 1.263, 22.852], [2.018, 10.814, 19.149], [7.136, 4.088, 19.535], [3.74, 7.662, 23.283], [3.739, 10.469, 23.224], [7.238, 10.471, 23.232], [7.241, 2.412, 23.282], [3.74, 5.22, 23.229], [0.009, 3.077, 15.833], [7.292, 1.432, 19.342], [5.792, 1.51, 17.356], [8.98, 5.266, 21.276], [9.075, 4.148, 17.741], [8.989, 7.988, 21.468], [8.989, 1.266, 22.854], [5.488, 10.514, 21.27], [5.428, 9.442, 17.536], [4.056, 1.09, 15.324], [5.533, 10.807, 19.14], [0.195, 9.382, 19.714], [1.99, 6.514, 22.856], [7.246, 6.589, 19.276], [9.013, 1.564, 17.458], [8.979, 10.515, 21.27], [5.437, 6.826, 17.333], [7.238, 5.222, 23.237], [5.489, 5.266, 21.275], [5.491, 1.264, 22.856], [3.785, 1.37, 19.102], [5.445, 5.48, 19.189], [3.75, 9.362, 19.527], [3.74, 2.41, 23.282], [0.241, 3.85, 21.756], [0.265, 2.76, 17.919], [2.039, 5.437, 19.169], [1.988, 5.262, 21.274], [1.82, 4.173, 17.569], [3.742, 9.1, 21.753], [1.991, 2.735, 21.464], [5.49, 7.987, 21.47], [1.987, 10.51, 21.269], [3.563, 8.178, 17.752], [9.006, 5.507, 19.195], [0.238, 10.47, 23.222], [0.241, 7.662, 23.282], [3.792, 4.18, 19.544], [0.213, 1.361, 19.415], [0.24, 9.099, 21.752], [1.789, 1.468, 17.392], [7.24, 3.855, 21.759], [8.974, 10.736, 19.162], [7.241, 7.664, 23.284], [3.741, 3.851, 21.756], [0.29, 4.088, 19.624], [7.337, 2.878, 17.782], [0.242, 2.411, 23.281], [8.989, 6.516, 22.859], [5.492, 2.738, 21.47], [3.728, 6.678, 19.19], [9.037, 1.615, 15.29], [5.491, 6.515, 22.86], [8.99, 2.739, 21.468], [0.239, 5.22, 23.227], [4.046, 5.524, 15.489], [5.666, 10.422, 15.723], [1.84, 9.353, 17.781], [1.99, 7.984, 21.466], [0.244, 6.633, 19.565], [7.24, 9.104, 21.756], [7.566, 3.036, 15.693], [6.859, 9.44, 12.471], [5.158, 6.581, 12.861], [0.006, 0.462, 14.38], [0.365, 5.368, 16.117], [7.316, 8.099, 17.845], [3.719, 2.666, 17.197], [7.855, 4.294, 13.948], [1.348, 6.61, 14.247], [6.742, 5.765, 15.233], [8.924, 2.488, 13.406], [7.323, 7.772, 13.787], [1.775, 6.816, 17.508], [2.24, 10.44, 14.673], [7.563, 10.664, 15.324], [9.117, 9.336, 17.689], [2.074, 1.095, 12.461], [10.347, 1.21, 12.436], [3.607, 7.272, 14.2], [7.57, 5.928, 12.377]]}, "notes_on_the_results": {"known_limit": "Where our DFT code holds a lanthanide's 4f shell in the core, it uses pslibrary's PAW files with an added f projector. That projector was set by agreement with VASP, so a repeat in VASP isn't wholly independent. "}, "run_times": ["melt and quench of 2 cells with the learned potential PET-MAD, 64 runs (164 atoms): 2,799 to 5,466 s each on 4 vCPUs (AMD EPYC, Intel Xeon).", "r²SCAN relaxation in our DFT code, 128 runs (164 atoms): 192 to 1,588 s each on 16 vCPUs (AMD EPYC, Intel Xeon).", "HSE06 single point in our DFT code, 4 runs (164 atoms): 889 to 1,066 s each on 16 vCPUs (Intel Xeon)."]}